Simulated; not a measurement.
{"formula": "TlBr", "space_group": "Pm-3m", "property": "the elastic constants, and the bulk, shear and Young's moduli", "method": {"name": "small strains, starting from the crystal as relaxed in optB88-vdW", "program": "VASP 6.6.1", "run_in": "optB88-vdW", "as_run": ["VASP strained the relaxed crystal, in optB88-vdW."], "in_general": "The cell is strained slightly along each independent direction, its atoms are relaxed, and the elastic constants are read from the stresses, in the ground state's own method and magnetic order. The moduli are Hill's means for a dense polycrystal at 0 K. They say how a perfect crystal gives at first, and nothing of when it yields or breaks. Our DFT code, VASP or ABINIT gives the forces and stresses, and our own scripts fit the constants to them. Outside our DFT code they also relax the atoms, and they correct VASP's stress for its cutoff."}, "notes": ["VASP strained the relaxed crystal, in optB88-vdW."], "values": {"bulk_modulus_in_GPa": 25, "shear_modulus_in_GPa": 11, "Young's_modulus_in_GPa": 28}, "structure": {"cell": {"a": 3.994}, "sites": [["Tl", "1a", 0, 0, 0], ["Br", "1b", 0.5, 0.5, 0.5]], "relaxed_in": "optB88-vdW", "starting_structure": "a measured one from the Crystallography Open Database"}, "notes_on_the_results": {"notes": ["Elastic constants in GPa (atoms relaxed under strains of about 1%): C₁₁ = 41.9, C₁₂ = 16.5, C₄₄ = 9.3.", "A polycrystal, by Hill's mean: bulk modulus 24.9 GPa, shear modulus 10.5 GPa, Young's modulus 27.7 GPa, Poisson's ratio 0.31."]}, "run_times": {"this_calculation": ["The learned potential PET-OMat, finite-difference Hessian to precondition DFT's relaxation, 2 runs (2 atoms): 1 s each on 4 vCPUs (AMD EPYC).", "VASP, optB88-vdW relaxation in a fixed cell for the elastic constants, 2 runs (2 atoms, 250 k-points, 1 step): 15 to 19 s each on 16 vCPUs (AMD EPYC).", "Together these used 9.2 vCPU-minutes."]}}